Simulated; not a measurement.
{"material": "amorphous Nb₀.₇Y₀.₃O₁.₃₄N₀.₅₇ on Si", "family": "amorphous insulators on silicon, germanium and other cubic channels", "design": {"channel": "Si", "host": "Nb", "guest": "Y", "share": 0.3, "nitrogen": 0.3}, "what": "one cell of amorphous Nb₀.₇Y₀.₃O₁.₃₄N₀.₅₇", "formula": "Nb23Y10N19O44", "method": "Quenched from the melt with the learned potential PET-MAD, which also gave the vibrations, and relaxed with its cell in r²SCAN (our DFT code). The gap with vibrations is from one snapshot, so its difference from the gap at rest is noisy. A gap is at Γ. It passes over one filled level for every 20 anions, and up to as many empty ones that are spread over fewer than ten atoms. The optical permittivity is from r²SCAN in VASP.", "check_against_measurements": {"summary": "This method failed its check, against internal photoemission from one group on 12 channels and photoemission from seven groups on silicon. Between channels, a change in the insulator's conduction edge over the channel's valence edge was 0.68 eV off (root mean square), where 0.5 was allowed and predicting no change gives 0.70. A change of insulator was 0.69 eV off for electrons, against 0.64, and 0.87 for holes, against 0.92. Without silica, both were about twice as far off as predicting no change. Against internal photoemission, the conduction edges of insulators other than silica lay 0.5 eV too low on silicon, on average, and 0.5 eV too high on germanium. Barriers for holes were 0.7 eV too high on average, and Al₂O₃'s and HfO₂'s on silicon 0.9 to 2.3 eV too high. Nine of the alloy channels weren't compared, SiGe among them. The channel's gap, which the barrier for electrons subtracts, is unchecked, as are the density, the permittivity and the bonds.", "properties": {}}, "caveats": ["By our own rule, a cell is partly crystallised if its cations' strongest Bragg peak is over half a perfect crystal's. Glassy ones have 0.15 to 0.4 of it, and some lie between.", "The hybrid's gaps of these glasses can miss those of real films by about 2 eV either way. Silica's is 9.9 eV against a measured 8.9 (Afanas'ev and Stesmans, 2000)."], "quench_ps": 13.8, "partly_crystallised": false, "gap_ev": {"r2scan": 2.657, "hse06": 3.42, "dielectric_dependent_pbe0": 3.73, "dielectric_dependent_pbe0_with_vibrations": 3.681}, "cations": {"Nb": {"anions_around": 5.261, "median_bond_angstrom": 1.959}, "Y": {"anions_around": 6.5, "median_bond_angstrom": 2.318}}, "largest_force_left_ev_angstrom": 0.035, "structure_from_learned_potential": {"lattice_angstrom": [[11.24, 0.0, 0.0], [0.0, 11.24, 0.0], [0.0, 0.0, 11.24]], "sites_fractional": [["O", 0.7881, 0.6851, 0.6208], ["Nb", 0.3676, 0.2967, 0.6162], ["O", 0.2823, 0.1966, 0.4924], ["O", 0.4837, 0.0089, 0.3999], ["Nb", 0.5127, 0.9893, 0.5771], ["O", 0.2162, 0.7775, 0.5246], ["N", 0.2776, 0.4395, 0.624], ["Y", 0.5001, 0.4844, 0.301], ["N", 0.0924, 0.8769, 0.2887], ["O", 0.0529, 0.5639, 0.5521], ["N", 0.1794, 0.8678, 0.7903], ["O", 0.6562, 0.9953, 0.6535], ["O", 0.0477, 0.4013, 0.7786], ["O", 0.5875, 0.1978, 0.3025], ["Nb", 0.5043, 0.9505, 0.9911], ["Nb", 0.2903, 0.7939, 0.6645], ["O", 0.0024, 0.0955, 0.3824], ["O", 0.9343, 0.8364, 0.4518], ["Nb", 0.1744, 0.8419, 0.1513], ["O", 0.4948, 0.1566, 0.5664], ["N", 0.681, 0.4157, 0.1725], ["O", 0.7053, 0.1358, 0.1303], ["Nb", 0.9351, 0.9507, 0.3228], ["Nb", 0.1382, 0.5158, 0.6863], ["Nb", 0.8352, 0.6356, 0.7761], ["N", 0.178, 0.2446, 0.0548], ["O", 0.9145, 0.9864, 0.1566], ["O", 0.4414, 0.7153, 0.66], ["N", 0.3478, 0.8028, 0.1853], ["N", 0.37, 0.9562, 0.6728], ["O", 0.7904, 0.5088, 0.9023], ["O", 0.9563, 0.2793, 0.9422], ["Y", 0.7777, 0.8699, 0.56], ["Nb", 0.7112, 0.1236, 0.9626], ["O", 0.9035, 0.6043, 0.3515], ["Nb", 0.5267, 0.3241, 0.9046], ["O", 0.3392, 0.0309, 0.9349], ["O", 0.6572, 0.9194, 0.0574], ["Nb", 0.437, 0.1826, 0.3833], ["Y", 0.0143, 0.1258, 0.0597], ["O", 0.6567, 0.5878, 0.3923], ["O", 0.9931, 0.314, 0.5003], ["O", 0.4649, 0.7878, 0.9543], ["O", 0.4601, 0.0198, 0.1335], ["Y", 0.8648, 0.169, 0.5112], ["O", 0.777, 0.024, 0.402], ["N", 0.3177, 0.1907, 0.2617], ["N", 0.7044, 0.2873, 0.9114], ["Y", 0.4205, 0.5396, 0.7657], ["Nb", 0.5514, 0.654, 0.5247], ["Y", 0.0721, 0.71, 0.4109], ["N", 0.5719, 0.0765, 0.8928], ["O", 0.1867, 0.0089, 0.1077], ["Y", 0.838, 0.8313, 0.0455], ["O", 0.5621, 0.6304, 0.1507], ["Nb", 0.9379, 0.0737, 0.7752], ["Y", 0.6303, 0.9901, 0.2591], ["O", 0.3511, 0.5273, 0.1674], ["Nb", 0.1785, 0.5176, 0.1728], ["O", 0.4502, 0.3468, 0.4414], ["Nb", 0.8557, 0.3484, 0.8231], ["Nb", 0.1283, 0.7317, 0.8778], ["O", 0.839, 0.4621, 0.6918], ["N", 0.2371, 0.6423, 0.7596], ["Nb", 0.3105, 0.1495, 0.0993], ["Nb", 0.749, 0.276, 0.2416], ["O", 0.0495, 0.8101, 0.0207], ["Nb", 0.7672, 0.6628, 0.2699], ["Nb", 0.4034, 0.6887, 0.0868], ["Nb", 0.2541, 0.0396, 0.7938], ["N", 0.5343, 0.4908, 0.9394], ["N", 0.7758, 0.8259, 0.2659], ["N", 0.8602, 0.2144, 0.7171], ["O", 0.245, 0.6858, 0.0083], ["Nb", 0.1347, 0.3676, 0.9361], ["O", 0.8538, 0.0267, 0.9218], ["N", 0.0012, 0.6537, 0.7937], ["Y", 0.8777, 0.4706, 0.4981], ["N", 0.0873, 0.4899, 0.035], ["N", 0.7945, 0.6416, 0.1024], ["O", 0.7813, 0.7604, 0.8666], ["O", 0.1346, 0.6654, 0.2286], ["Nb", 0.68, 0.5266, 0.0433], ["O", 0.1427, 0.418, 0.2941], ["O", 0.2734, 0.4266, 0.8749], ["O", 0.5745, 0.5382, 0.6348], ["O", 0.5882, 0.8276, 0.5079], ["O", 0.4291, 0.2495, 0.0238], ["O", 0.9232, 0.9946, 0.6331], ["O", 0.9021, 0.2485, 0.1916], ["Y", 0.1325, 0.2461, 0.3839], ["O", 0.4286, 0.609, 0.4289], ["O", 0.7743, 0.3163, 0.4037], ["N", 0.0909, 0.0908, 0.836], ["N", 0.4766, 0.3353, 0.7475], ["O", 0.2852, 0.1892, 0.7259]]}, "structure_after_r2scan": {"lattice_angstrom": [[10.79, 0.13, -0.029], [0.13, 11.387, 0.044], [-0.029, 0.044, 11.375]], "sites_fractional": [["O", 0.7828, 0.6831, 0.6203], ["Nb", 0.3817, 0.3052, 0.6204], ["O", 0.2784, 0.2093, 0.4919], ["O", 0.4721, 0.0151, 0.3995], ["Nb", 0.5095, 0.9893, 0.5733], ["O", 0.2039, 0.7761, 0.5276], ["N", 0.2819, 0.445, 0.6279], ["Y", 0.5039, 0.4832, 0.3084], ["N", 0.1093, 0.8759, 0.2994], ["O", 0.0412, 0.5627, 0.5471], ["N", 0.176, 0.8672, 0.795], ["O", 0.6545, 0.9847, 0.6557], ["O", 0.0631, 0.4007, 0.7741], ["O", 0.5861, 0.1932, 0.3007], ["Nb", 0.499, 0.9355, 0.9971], ["Nb", 0.2815, 0.7983, 0.6634], ["O", 0.0065, 0.093, 0.3927], ["O", 0.9424, 0.8316, 0.4509], ["Nb", 0.1742, 0.85, 0.1539], ["O", 0.5015, 0.1551, 0.5665], ["N", 0.6819, 0.4109, 0.1735], ["O", 0.7111, 0.1335, 0.1274], ["Nb", 0.9431, 0.9513, 0.3291], ["Nb", 0.1314, 0.5227, 0.6812], ["Nb", 0.8298, 0.6343, 0.7772], ["N", 0.1796, 0.2364, 0.0409], ["O", 0.9255, 0.9802, 0.163], ["O", 0.4457, 0.7268, 0.6539], ["N", 0.3535, 0.8031, 0.1574], ["N", 0.3602, 0.9593, 0.6642], ["O", 0.7904, 0.5105, 0.9037], ["O", 0.9482, 0.2844, 0.9386], ["Y", 0.7843, 0.8665, 0.5598], ["Nb", 0.6991, 0.1307, 0.9614], ["O", 0.9033, 0.5983, 0.3476], ["Nb", 0.4951, 0.3499, 0.9133], ["O", 0.3357, 0.0223, 0.9363], ["O", 0.6496, 0.9033, 0.078], ["Nb", 0.4277, 0.186, 0.3886], ["Y", 0.0048, 0.132, 0.0655], ["O", 0.6635, 0.584, 0.3963], ["O", 0.9799, 0.318, 0.4994], ["O", 0.4781, 0.7756, 0.9443], ["O", 0.4557, 0.0215, 0.137], ["Y", 0.858, 0.1695, 0.5154], ["O", 0.7768, 0.0214, 0.4051], ["N", 0.3097, 0.2017, 0.2627], ["N", 0.6828, 0.2956, 0.9124], ["Y", 0.4283, 0.5536, 0.756], ["Nb", 0.5526, 0.6627, 0.5192], ["Y", 0.0762, 0.6969, 0.4008], ["N", 0.5759, 0.0468, 0.895], ["O", 0.1836, 0.0155, 0.1161], ["Y", 0.8401, 0.8315, 0.0484], ["O", 0.574, 0.6295, 0.1624], ["Nb", 0.9289, 0.0706, 0.7769], ["Y", 0.6267, 0.9893, 0.2617], ["O", 0.3593, 0.5239, 0.1683], ["Nb", 0.1798, 0.5207, 0.1636], ["O", 0.4579, 0.348, 0.4471], ["Nb", 0.8357, 0.3462, 0.8246], ["Nb", 0.1326, 0.7281, 0.8767], ["O", 0.8318, 0.4608, 0.6959], ["N", 0.2393, 0.6445, 0.7535], ["Nb", 0.3148, 0.1458, 0.1069], ["Nb", 0.7458, 0.2717, 0.2458], ["O", 0.0569, 0.808, 0.0195], ["Nb", 0.7649, 0.664, 0.2643], ["Nb", 0.4138, 0.678, 0.0729], ["Nb", 0.2577, 0.0451, 0.7914], ["N", 0.5295, 0.5129, 0.947], ["N", 0.7846, 0.8229, 0.267], ["N", 0.8456, 0.2106, 0.7217], ["O", 0.2585, 0.6555, 0.9907], ["Nb", 0.1414, 0.3625, 0.9315], ["O", 0.8523, 0.0327, 0.9319], ["N", 0.0024, 0.6484, 0.7916], ["Y", 0.855, 0.4768, 0.4988], ["N", 0.087, 0.4815, 0.0281], ["N", 0.8038, 0.64, 0.1001], ["O", 0.7802, 0.7593, 0.867], ["O", 0.1327, 0.6699, 0.2122], ["Nb", 0.6863, 0.5256, 0.0478], ["O", 0.1408, 0.4316, 0.2907], ["O", 0.306, 0.4044, 0.8969], ["O", 0.58, 0.5447, 0.626], ["O", 0.59, 0.8323, 0.4944], ["O", 0.4417, 0.2401, 0.031], ["O", 0.9214, 0.995, 0.6347], ["O", 0.9131, 0.2435, 0.2081], ["Y", 0.1204, 0.2575, 0.3787], ["O", 0.4254, 0.6175, 0.4251], ["O", 0.7604, 0.3175, 0.4043], ["N", 0.0889, 0.0992, 0.8251], ["N", 0.4891, 0.351, 0.7454], ["O", 0.3028, 0.1919, 0.7306]]}, "run_times": ["r²SCAN and HSE06 on the channel's crystal in our DFT code (8 atoms): 26 s on 16 vCPUs (Intel Xeon).", "melt, quench and vibrations of the glass with PET-MAD, 6 runs (96 atoms): 1,464 to 1,773 s each on 4 vCPUs (AMD EPYC, Intel Xeon).", "r²SCAN relaxation of the glass in our DFT code, 6 runs (96 atoms): 224 to 1,170 s each on 16 vCPUs (AMD EPYC, Intel Xeon).", "levels of the glass in our DFT code, once with HSE06 and twice with dielectric-dependent PBE0, 6 runs (96 atoms): 189 to 603 s each on 16 vCPUs (AMD EPYC, Intel Xeon).", "melt and quench of the insulator on the channel with PET-MAD, 10 runs (218 atoms): 532 to 1,165 s each on 16 vCPUs (AMD EPYC, Intel Xeon).", "r²SCAN relaxation of the stack in our DFT code, 10 runs (218 atoms): 126 to 429 s each on 16 vCPUs (AMD EPYC, Intel Xeon)."]}